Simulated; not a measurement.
{"formula": "EuI3", "space_group": "Cmcm", "property": "magnetic ground state among collinear orders", "method": {"name": "r²SCAN+rVV10", "program": "dft", "known_error": "On compounds whose moments are Eu's in our tests, it told rightly whether a magnet has a net moment or is an antiferromagnet in 40 of 65, gave a net moment to 25 of the 51 antiferromagnets, and gave moments to all 6 that have no magnetic order. Its competing phases and elements may have used any of our builds. Put on one zero, their energies agreed within 0.13 meV per atom in nine of ten, but about one magnetic run in fifty ended in another state."}, "notes": ["The moments are spins alone, and a site's is that within a sphere whose radius is about 0.4 of its atom's shortest bond.", "A label such as I1 counts that element's sites, in the structure's order.", "The values with spin–orbit coupling rest on a further run, with no atom moved and the spins started along c. All the others leave it out.", "The polarisation is averaged over about 0.1 eV.", "r²SCAN can make the volume of a compound of divalent Eu 5% too small."], "caution": "Some of these results are doubtful; see the notes after them.", "structure": {"cell": {"a": 4.301, "b": 14.221, "c": 9.887}, "sites": [["Eu", "4c", 0, 0.2454, 0.25], ["I", "4c", 0, 0.5836, 0.25], ["I", "8f", 0, 0.1409, 0.5659]], "relaxed_in": "r²SCAN+rVV10", "starting_structure": "a calculated one, made by putting other elements into a structure from the Materials Project or the Crystallography Open Database and relaxing it with the learned potential PET-OMat"}, "values": {"magnetic_order": "ferromagnetic", "kind_of_order_is_decided_in_this_method": false, "net_moment_μB_per_formula_unit": 6.17, "magnetisation_T": 0.48, "site_moments_μB": {"Eu": 6.55, "I1": -0.16, "I2": -0.12}, "spin_polarisation_at_fermi_level_percent": 74, "with_spin_orbit": {"sizes_of_spin_moments_μB": {"Eu": 6.54, "I": 0.1}, "net_spin_moment_μB_per_formula_unit": 6.28}, "without_it_on_the_same_k_points": {"sizes_of_spin_moments_μB": {"Eu": 6.55, "I": 0.14}, "net_spin_moment_μB_per_formula_unit": 6.16}, "list_of_orders": [{"order": "parallel spins", "energy_meV_per_magnetic_atom": 0}, {"order": "spins opposed in none of the Eu–Eu pairs at 4.30 Å, none at 5.39 Å and all at 7.43 Å", "energy_meV_per_magnetic_atom": 0.2}, {"order": "spins opposed in none of the Eu–Eu pairs at 4.30 Å, half at 5.39 Å and none at 7.43 Å", "energy_meV_per_magnetic_atom": 4.7}, {"order": "spins opposed in none of the Eu–Eu pairs at 4.30 Å, half at 5.39 Å and all at 7.43 Å", "energy_meV_per_magnetic_atom": 5.9}, {"order": "spins opposed in all of the Eu–Eu pairs at 4.30 Å, half at 5.39 Å and half at 7.43 Å", "energy_meV_per_magnetic_atom": 13.7}]}, "ground_state": {"method": "r²SCAN+rVV10", "program": "dft", "energy_above_hull_meV_per_atom": 27}, "notes_on_the_results": {"notes": ["By their coarse meshes of k-points, the list's energies can be several meV off.", "The magnetic order is undecided, since the lowest states are too close to rank with confidence. One of them has opposed spins and no net moment, and the values are for another.", "This is the lowest state found from 12 collinear starts. The list's distances and energies, per Eu, are from rougher runs with fewer k-points, on the structure relaxed from parallel spins. With the two compared states relaxed and with the full k-points, the best other state lies 1.2 meV per Eu higher. The list leaves out further states, from +13.0 up.", "It isn't a half-metal: the minority spin has a gap of 3.12 eV, but the Fermi level lies 0.28 eV below it. r²SCAN puts europium's filled 4f states too high, which often closes a gap, and then makes its magnetic order and spin polarisation unreliable. In that functional the crystal's electrons nearly fill whole bands, so the real one may well be a semiconductor.", "r²SCAN+rVV10 can choose the wrong magnetic order in a metal."]}}